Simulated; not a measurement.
{"formula": "CdSnAs2", "space_group": "I-42d", "property": "the band gap in LAK, TASK, mTASK or HLE17, semilocal stand-ins for a hybrid", "method": {"name": "a meta-GGA made for gaps, starting from the crystal as relaxed in r²SCAN+rVV10", "program": "VASP 6.6.1", "settings": {"functional": "mTASK"}, "run_in": "mTASK", "in_general": "Each meta-GGA is self-consistent on the ground state's structure and magnetic order, without spin–orbit coupling. In our tests against measured gaps, mean errors for s–p semiconductors and wide-gap insulators were: TASK +0.1 and −0.5 eV, mTASK +0.4 and +0.5, LAK −0.2 and −2.4, HLE17 −0.3 and −1.7, and r²SCAN −0.6 and −2.5. All were low for oxides with empty d shells, and TASK averaged −0.7 in oxides and fluorides. VASP gives the levels, and our own scripts find the band edges. Any check in GPAW calls Libxc through a wrapper of our own for LAK and HLE17, and makes some of its PAW files afresh."}, "structure": {"cell": {"a": 6.115, "c": 11.967}, "sites": [["Cd", "4a", 0, 0, 0], ["Sn", "4b", 0, 0, 0.5], ["As", "8d", 0.2541, 0.25, 0.125]], "relaxed_in": "r²SCAN+rVV10", "starting_structure": "a calculated one from the Materials Project"}, "values": {"band_gap_in_mTASK_in_eV": 0.5, "excess_of_the_least_direct_gap_over_the_band_gap_in_mTASK_in_eV": 0}, "notes_on_the_results": {"notes": ["Band gap in mTASK, by VASP, on the structure that r²SCAN+rVV10 gave: 0.50 eV, direct, at Γ.", "Band gap in r²SCAN+rVV10 itself, by our DFT code in the ground state: none, or under 0.05 eV, as the valence and conduction bands touch or nearly do. The valence bands' top is at a point near k = (0.03, 0, 0), and the conduction bands' bottom at Γ. The bands cross or nearly do, for instance at a point near k = (0.01, 0, 0). Here k is in the reciprocal axes of the conventional cell."]}, "run_times": {"this_calculation": ["VASP, mTASK ground state and band-edge search (8 atoms, 5×5×5 k-mesh): 3.0 min on 16 vCPUs (AMD EPYC)."]}}